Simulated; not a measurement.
{"formula": "Ni3IrGe2", "space_group": "Pmc2_1", "property": "relaxed structure and formation energy", "method": {"name": "r²SCAN", "program": "dft", "known_error": "On alloys and other crystals with few anions or none in our tests, it missed measured formation enthalpies by 0.05 eV per atom and volumes by 1.5% on average. Its competing phases and elements may have used any of our builds. Put on one zero, their energies agreed within 0.13 meV per atom in nine of ten, but about one magnetic run in fifty ended in another state."}, "notes": ["A learned potential took the relaxation's first steps, and DFT finished it. No distortion of lower symmetry was looked for, except any that an order of spins or orbitals brings, so the crystal may be unstable against one.", "The values with spin–orbit coupling rest on a further run, with no atom moved. All the others leave it out.", "The hull is built from a list of measured and predicted phases of these elements, in the same method. Most of those were relaxed by a learned potential and then loosely by DFT, which in a few left the potential's cell as it was.", "In our tests the cohesive energies of 22 transition metals missed by 0.4 eV per atom on average, and a compound carries its elements' errors in proportion.", "The states at the Fermi level are averaged over about 0.1 eV.", "A label such as Ni1 counts that element's sites, in the structure's order.", "The formation energy is relative to ferromagnetic fcc Ni, fcc Ir and diamond Ge.", "Our list of phases has no other structure of this formula, so none was compared."], "structure": {"cell": {"a": 3.781, "b": 7.209, "c": 5.453}, "sites": [["Ni", "2a", 0, 0.0488, 0], ["Ni", "2a", 0, 0.3087, 0.3917], ["Ni", "2b", 0.5, 0.184, 0.7004], ["Ir", "2b", 0.5, 0.4439, 0.086], ["Ge", "2a", 0, 0.3585, 0.8151], ["Ge", "2b", 0.5, 0.1286, 0.2774]], "relaxed_in": "r²SCAN", "before_relaxation": {"source": "a calculated one from the Alexandria database", "space_group": "Pmc2_1", "cell": {"a": 3.843, "b": 7.313, "c": 5.455}, "sites": [["Ni", "2a", 0, 0.0444, 0], ["Ni", "2a", 0, 0.3106, 0.3872], ["Ni", "2b", 0.5, 0.1828, 0.7027], ["Ir", "2b", 0.5, 0.4475, 0.0837], ["Ge", "2a", 0, 0.3554, 0.8178], ["Ge", "2b", 0.5, 0.1312, 0.272]]}}, "values": {"formation_energy_eV_per_atom": -0.243, "energy_above_hull_meV_per_atom": 32, "cohesive_energy_eV_per_atom": 5.05, "band_gap_eV": 0.0, "states_at_fermi_level_per_eV_per_atom": 0.3, "unenhanced_sommerfeld_coefficient_mJ_per_K2_per_mol_of_atoms": 0.7, "density_g_per_cm3": 11.48, "volume_Å3_per_atom": 12.39, "magnetic_order": "none", "formation_energy_with_spin_orbit_eV_per_atom": -0.235, "band_gap_with_spin_orbit_eV": 0.0, "states_at_fermi_level_with_spin_orbit_per_eV_per_atom": 0.29, "dimensions_of_bonding": 3, "is_polar": true, "nearest_neighbours_Å": {"Ni–Ge": 2.29, "Ir–Ge": 2.48}, "neighbours": {"Ni1": "5 Ge (1 at 2.45, 2 at 2.49 and 2 at 2.59 Å) and 8 Ni at 2.64 to 2.84 Å", "Ni2": "4 Ge (1 at 2.34, 2 at 2.38 and 1 at 2.44 Å), 4 Ni (1 at 2.64, 2 at 2.69 and 1 at 2.84 Å) and 4 Ir (2 at 2.70 and 2 at 2.81 Å)", "Ni3": "4 Ge (1 at 2.29, 1 at 2.34 and 2 at 2.36 Å), 6 Ni (2 at 2.68, 2 at 2.69 and 2 at 2.75 Å) and 2 Ir at 2.75 and 2.82 Å", "Ir": "5 Ge (2 at 2.48, 1 at 2.50 and 2 at 2.68 Å), 6 Ni at 2.70 to 2.82 Å and 2 Ir at 2.84 Å", "Ge1": "5 Ni at 2.34 to 2.45 Å and 4 Ir (2 at 2.48 and 2 at 2.68 Å)", "Ge2": "8 Ni at 2.29 to 2.59 Å and 1 Ir at 2.50 Å"}, "shortest_distances_of_other_pairs_Å": {"Ge–Ge": 3.3}, "lowest_mixture_of_other_formulas": [{"formula": "Ni3Ge", "space_group": "Pm-3m", "share_of_atoms": 0.667, "formation_energy_eV_per_atom": -0.244, "structure_is_from": "the Materials Project"}, {"formula": "IrGe", "space_group": "Pnma", "share_of_atoms": 0.333, "formation_energy_eV_per_atom": -0.335, "structure_is_from": "the Materials Project"}], "energy_above_that_mixture_meV_per_atom": 32}, "notes_on_the_results": {"notes": ["The relaxed crystal is itself among the listed phases, one from Alexandria.", "No lower state came from starting with parallel spins.", "Its electrons could fill whole bands, but these overlap the next by at least 1.97 eV."]}, "run_times": {"relaxation_and_ground_state": ["The learned potential PET-OMat, first guess at the structure, which DFT may not use (12 atoms): 14 s on 4 vCPUs (AMD EPYC).", "r²SCAN single point, 5 runs (12 atoms): from 11 s (210 k-points, light settings) to 1.8 min (210 k-points, spin-polarised, light settings) on 4 vCPUs, summing to 3.9 min.", "r²SCAN relaxation (12 atoms, 240 k-points, 6 steps): 43 s on 4 vCPUs (Intel Xeon Platinum 8488C).", "r²SCAN single point with band energies (12 atoms, 320 k-points, bands at 270 k-points): 2.6 min on 4 vCPUs (Intel Xeon Platinum 8375C).", "r²SCAN single point with density of states (12 atoms, 128 k-points, 1,024-point k-mesh for the density of states): 28 s on 4 vCPUs (AMD EPYC 9R45).", "r²SCAN+SOC single point with density of states (12 atoms, 128 k-points, 1,024-point k-mesh for the density of states): 4.4 min on 4 vCPUs (Intel Xeon 6975P-C).", "Together these used 49 vCPU-minutes."]}}